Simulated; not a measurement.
{"formula": "Bi2WO4(TeO3)2", "space_group": "C2/c", "property": "lattice thermal conductivity", "of": {"temperature_K": 300}, "method": {"name": "the phonons' Boltzmann equation with three-phonon, four-phonon and isotope scattering, and wave-like tunnelling between branches, on forces from r²SCAN+rVV10", "program": "The DFT code, phono3py 4.13 and FourPhonon 1.3, with our own scripts for the force constants", "known_error": "In our test of r²SCAN+rVV10 near 300 K on 14 crystals of layers or chains, and none of molecules, it was typically a factor of 1.4 from the measured value, and mostly too high."}, "notes": ["The crystal is taken as perfectly ordered, and any mixing of its elements on one kind of site, as in a solid solution, would usually lower the conductivity, and greatly if their masses differ widely.", "The conductivity is a mean over directions, for the perfect lattice as it is at 0 K, whether or not that survives to this temperature.", "The force constants were fitted to the forces in 70 randomly displaced supercells, with Born charges found by perturbation theory with r²SCAN.", "Across weak bonds the value is the least sure: in three layered crystals, other random supercells moved it by 11 to 24%, and the ratio of the best direction to the worst by up to 37%.", "The strongest bonds set the cubic forces' share, which says little of a loosely held atom.", "The carriers' medians are weighted by the heat that each mode carries, and that of the free path needn't be the product of the other two. These medians follow whichever modes still carry the heat, so more scattering can raise them.", "Branches are counted from the lowest at each wavevector.", "The phonons' mesh has 162 wavevectors, and a listed mode's share of the heat is that of all its equivalent wavevectors together. The modes nearest Γ also stand for the longer waves that the mesh misses, so their shares, and those of the lowest frequencies, depend on the mesh.", "Tunnelling between branches is in the conductivity, and is left out of the shares of the heat and of the medians.", "Wavevectors q are in the reciprocal axes of the conventional cell.", "The vibrations are calculated without spin–orbit coupling, which can shift them with such heavy atoms.", "The remaining notes are on the crystal's structure and ground state.", "Without spin–orbit coupling, a wide gap in r²SCAN+rVV10 of an oxide of Bi is typically within about 10% of the measured edge of absorption.", "With spin–orbit coupling a gap in r²SCAN+rVV10 is usually too narrow, so it needn't be nearer the real one than the gap without."], "caution": "The crystal's structure or ground state is in some doubt; see the notes after the results.", "values": {"conductivity_W_per_m_K": 2.0, "conductivity_by_axis_W_per_m_K": {"a": 1.8, "b": 2.1, "c": 2.1}, "isotopically_pure_conductivity_W_per_m_K": 2.0, "conductivity_in_100_nm_grains_W_per_m_K": 1.6, "conductivity_by_axis_within_one_100_nm_grain_W_per_m_K": {"a": 1.4, "b": 1.8, "c": 1.8}, "frequency_below_which_heat_is_carried_in_100_nm_grains_cm-1": {"50%": 44, "90%": 294}, "percent_of_heat_by_the_lowest_three_branches_in_100_nm_grains": 52, "lattice_thermal_diffusivity_mm2_per_s": 0.87, "isochoric_heat_capacity_MJ_per_m3_K": 2.3, "heat_carriers": {"median_free_path_nm": 18, "median_speed_km_per_s": 1.9, "median_lifetime_ps": 9.9, "percent_of_heat_capacity_that_carries_half_the_heat": 0.83}, "frequency_below_which_heat_is_carried_cm-1": {"50%": 36, "90%": 244}, "percent_of_heat_by_frequency_cm-1": {"0 to 50": 67, "50 to 100": 13, "100 to 150": 5, "150 to 200": 2, "200 to 250": 3, "250 to 300": 2, "300 to 350": 2, "350 to 400": 1, "over 400": 4}, "percent_of_heat_by_branch": {"1": 23, "2": 25, "3": 13, "4": 5, "5": 8, "6": 1, "7 to 90": 25}, "modes_that_carry_the_most_heat": [{"branch": 3, "at": "q = (0, 1/9, 0)", "equivalent_wavevectors": 2, "frequency_cm-1": 23, "speed_km_per_s": 3.4, "lifetime_ps": 33, "percent_of_heat": 3.7}, {"branch": 1, "at": "q = (0, 0, 1/3)", "equivalent_wavevectors": 2, "frequency_cm-1": 18, "speed_km_per_s": 2.4, "lifetime_ps": 40, "percent_of_heat": 3.7}, {"branch": 2, "at": "q = (1/3, 1/9, 0)", "equivalent_wavevectors": 4, "frequency_cm-1": 22, "speed_km_per_s": 2.0, "lifetime_ps": 34, "percent_of_heat": 3.3}, {"branch": 1, "at": "q = (1/3, 0, 0)", "equivalent_wavevectors": 2, "frequency_cm-1": 17, "speed_km_per_s": 2.2, "lifetime_ps": 42, "percent_of_heat": 3.2}, {"branch": 2, "at": "q = (0, 1/9, 0)", "equivalent_wavevectors": 2, "frequency_cm-1": 16, "speed_km_per_s": 2.4, "lifetime_ps": 48, "percent_of_heat": 2.7}, {"branch": 3, "at": "q = (1/3, 0, 0)", "equivalent_wavevectors": 2, "frequency_cm-1": 30, "speed_km_per_s": 2.9, "lifetime_ps": 20, "percent_of_heat": 2.6}, {"branch": 2, "at": "q = (0, 1/9, 1/3)", "equivalent_wavevectors": 4, "frequency_cm-1": 24, "speed_km_per_s": 2.0, "lifetime_ps": 22, "percent_of_heat": 2.3}, {"branch": 1, "at": "q = (0, 1/9, 1/3)", "equivalent_wavevectors": 4, "frequency_cm-1": 22, "speed_km_per_s": 1.9, "lifetime_ps": 23, "percent_of_heat": 2.2}], "heat_capacity_weighted_anharmonic_linewidth_percent_of_frequency": 2.5, "cubic_forces_at_classical_thermal_displacements_percent_of_harmonic": 15, "four_phonon_percent_of_heat_carrying_phonons_scattering": 9, "tunnelling_percent_of_conductivity": 20}, "structure": {"cell": {"a": 12.478, "b": 5.584, "c": 12.224, "beta": 91.19}, "sites": [["Bi", "8f", 0.0921, 0.2443, 0.0463], ["W", "4e", 0, 0.8142, 0.25], ["Te", "8f", 0.1928, 0.2682, 0.3581], ["O", "8f", 0.0021, 0.0961, 0.8998], ["O", "8f", 0.0761, 0.3942, 0.4383], ["O", "8f", 0.1101, 0.3849, 0.7409], ["O", "8f", 0.1156, 0.1096, 0.2453], ["O", "8f", 0.2186, -0.0024, 0.4499]], "relaxed_in": "r²SCAN+rVV10", "starting_structure": "a calculated one from the Materials Project"}, "ground_state": {"method": "r²SCAN+rVV10", "program": "dft", "energy_above_hull_meV_per_atom": 0, "magnetic_order": "none"}, "notes_on_the_results": {"notes": ["The conductivity would be 8% higher without four-phonon scattering, and unchanged in the relaxation-time approximation.", "Our own correction for the longest sound waves, which phono3py's mesh samples poorly, gives 13% of the conductivity.", "The grains' walls are taken to scatter every phonon. The conductivity in grains includes 0.40 W/(m K) of tunnelling, which was calculated again with the walls' scattering added to the modes' widths. The values by axis within one grain include tunnelling.", "Tunnelling isn't calculated again for the mean values without four-phonon scattering and with one isotope of each element, but is held at 0.40 W/(m K).", "By the fitted force constants, the lowest optical mode at Γ is 43 cm⁻¹, moving the atoms mostly along b, with 64% of its kinetic energy on Bi, 17% on Te and 15% on O; and the lowest mode of the waves that double the cell, at q = (0, 0, 1/2), is 26 cm⁻¹, with 47% of its kinetic energy on Bi, 21% on Te, 16% on W and 16% on O. Under 40 cm⁻¹ the fit can be off by tens of cm⁻¹, and can hide a weak instability. A mode can be low because its atoms are heavy, so these shares needn't show which atom is held most loosely.", "A separate calculation of its harmonic spectrum, by frozen waves, found no imaginary mode at its own wavevectors.", "The remaining notes are on the crystal's structure and ground state.", "The ground state's band edges weren't searched for again with spin–orbit coupling, so its gap with that may be too wide."]}, "run_times": {"this_property": ["Drawing of randomly displaced supercells: 3 s on 4 vCPUs (AMD EPYC).", "r²SCAN+rVV10 single point, 74 runs: from 8 s (90 atoms, 3 k-points) to 64 s (150 atoms, 6 k-points) on 16 vCPUs (AMD EPYC), summing to 23 min.", "r²SCAN DFPT permittivity and Born charges with their ground state (30 atoms, 24 k-points, further k-points of its own for the field's response): 24 s on 16 vCPUs (AMD EPYC).", "phono3py and FourPhonon, phonon Boltzmann transport with three-phonon scattering and randomly sampled four-phonon processes, after a fit of force constants to given forces (30 atoms, 162 three-phonon q-points): 14 min on 16 vCPUs (AMD EPYC).", "Together these used 10 vCPU-hours."]}}